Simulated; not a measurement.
{"formula": "FrSb2", "space_group": "C2/m", "property": "electric field gradients and quadrupole couplings", "method": {"name": "r²SCAN+rVV10", "program": "dft", "known_error": "In our tests on 74 crystals, 83 quadrupole couplings of various elements lay typically 10% from the measured ones, and within 25% four times in five, though small ones can be far off."}, "notes": ["The gradients are for atoms at rest. Vzz is the tensor's principal value of largest size. A coupling is the size of eQVzz/h, for the isotope's tabulated quadrupole moment Q (Stone, IAEA, INDC(NDS)-0833, 2021). A site's number counts its element's sites in the structure's order.", "Spin–orbit coupling is left out, which can move the gradients at and beside Sb. In our tests it moved some heavy elements' by next to nothing, and Bi's in Bi₂Se₃ by over half.", "We haven't compared a gradient at Fr with measurement, so the known error doesn't cover it.", "The remaining notes are on the crystal's structure and ground state.", "Nearly all the compounds of Fr from which the hull is built are copies of like elements' compounds, so a missing competing phase is likelier than usual.", "Without spin–orbit coupling, a narrow gap in r²SCAN+rVV10 of a compound of Sb, Te, Hg or Tl can be too wide as well as too narrow."], "caution": "Some of these results are doubtful; see the notes after them.", "values": {"sites": {"Fr": {"Vzz_1e21_V_per_m2": -16.9, "asymmetry": 0.88}, "Sb1": {"Vzz_1e21_V_per_m2": -17.4, "asymmetry": 0.05, "Vzz_axis": "at 60° to its shortest bond (to Sb)", "isotope": "121Sb", "quadrupole_coupling_size_MHz": 228, "highest_NQR_line_MHz": 68.3}, "Sb2": {"Vzz_1e21_V_per_m2": -47.5, "asymmetry": 0.34, "Vzz_axis": "at 89° to its shortest bond (to Sb)", "isotope": "121Sb", "quadrupole_coupling_size_MHz": 624, "highest_NQR_line_MHz": 183}}}, "structure": {"cell": {"a": 14.881, "b": 4.197, "c": 8.876, "beta": 105.97}, "sites": [["Fr", "4i", 0.1656, 0, 0.2016], ["Sb", "4i", 0.0909, 0, 0.609], ["Sb", "4i", 0.4357, 0, 0.1927]], "relaxed_in": "r²SCAN+rVV10", "starting_structure": "a guess, made by putting other elements into another crystal's structure, with its cell estimated from like compounds, by learned potentials and a fit to DFT's volumes"}, "ground_state": {"method": "r²SCAN+rVV10", "program": "dft", "energy_above_hull_meV_per_atom": 0, "magnetic_order": "none"}, "notes_on_the_results": {"notes": ["By Löwdin's projections, Sb1's p orbital along the axis of Vzz holds 1.30 electrons, and the two across it 1.01 each on average; Sb2's p orbital along the axis of Vzz holds 1.70 electrons, and the two across it 1.03 each on average. These counts move charge from anions to cations, so they compare only between sites with like neighbours, and to about 0.03 electron. In our tests such counts followed large changes of a gradient, but not always those of about 10%.", "Where the asymmetry is near 1, Vzz's sign and axis say little."]}, "run_times": {"this_property": ["r²SCAN+rVV10 single point with electric field gradients (6 atoms, 144 k-points): 29 s on 4 vCPUs (AMD EPYC).", "r²SCAN+rVV10 single point (6 atoms, 144 k-points): 57 s on 4 vCPUs (Intel Xeon).", "Together these used 5.7 vCPU-minutes."]}}